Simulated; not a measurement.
{"formula": "LaNi2RuGa4", "space_group": "R-3m", "property": "orbital make-up of the electronic states", "method": {"name": "r²SCAN, with Löwdin's projections of the states", "program": "our DFT code", "known_error": "In our tests on 61 crystals, our DFT code and VASP agreed within 0.05 eV on a centre and 1 point on a share nine times in ten, but another choice of orbitals often changes a share by 10 to 60% of itself, and typically moves a centre by 0.1 eV, or by 0.3 for an early metal's d and 0.7 for a metal's p."}, "notes": ["Our DFT code projects the states on free atoms' orbitals, made orthogonal by Löwdin's method, and our own script averages over energy, so counts and shares are approximate.", "A shell's centre is the mean energy of the middle 80% of its filled states, over all its element's atoms, and its marks are the means around their 10% and 90% points. Its count includes its share of the bonds, so a formally empty shell has one too.", "Energies are from the Fermi level, and states are counted down to −12 eV, or −17 for La 5d, Ga 4s and Ga 4p. A shell may have gaps between its marks, so its centre is a mean and needn't be a level. Weight in a distant band can pull a mark far out, and the centre too.", "Densities of states are of both spins, and are converged to about 5%, except beside narrow peaks and in dips. Those at the Fermi level are averaged over about 0.1 eV, so beside a steep edge they take in its tail.", "The rest of the states lies in shells that aren't named, such as most elements' outer s, or in no orbital, as between the atoms. Most metals' empty p shells aren't projected on, so their neighbours' counts and shares take in part of that weight.", "The d shell of La is wide enough to take in part of the neighbours' states, so its weight in the filled states and at the Fermi level can be too high.", "The f shell of La is empty in the free atom, so its count is mixed in from other states, and its weight in the filled states and at the Fermi level depends much on the projection."], "structure": {"cell": {"a": 4.093, "c": 27.396}, "sites": [["La", "3a", 0, 0, 0], ["Ni", "6c", 0, 0, 0.228], ["Ru", "3b", 0, 0, 0.5], ["Ga", "6c", 0, 0, 0.1318], ["Ga", "6c", 0, 0, 0.4074]], "relaxed_in": "r²SCAN", "starting_structure": "a calculated one from the Alexandria database"}, "values": {"filled_shells": {"La 5d": {"electrons_per_atom": 2.1, "centre_eV": -1.98, "lower_mark_eV": -6.1, "upper_mark_eV": -0.4}, "La 4f": {"electrons_per_atom": 0.1, "centre_eV": -1.3, "lower_mark_eV": -4.1, "upper_mark_eV": -0.1}, "Ni 3d": {"electrons_per_atom": 8.9, "centre_eV": -1.98, "lower_mark_eV": -3.3, "upper_mark_eV": -1.0}, "Ru 4d": {"electrons_per_atom": 7.6, "centre_eV": -2.54, "lower_mark_eV": -5.7, "upper_mark_eV": -0.8}, "Ga 4s": {"electrons_per_atom": 1.1, "centre_eV": -6.96, "lower_mark_eV": -9.6, "upper_mark_eV": -3.0}, "Ga 4p": {"electrons_per_atom": 2.2, "centre_eV": -3.53, "lower_mark_eV": -8.0, "upper_mark_eV": -0.9}}, "states_at_the_fermi_level_per_eV_per_atom": 0.48, "mean_states_per_eV_per_atom_in_ranges_from_the_fermi_level": {"−1.5 to 0 eV": 0.83, "−0.3 to 0 eV": 0.46, "0 to 0.3 eV": 0.5, "0 to 1.5 eV": 0.46}, "shares_at_the_fermi_level_percent": {"Ga 4p": 26, "Ni 3d": 25, "Ru 4d": 18, "La 5d": 17, "La 4f": 4, "Ga 4s": 4, "the rest": 6}, "states_at_the_fermi_level_per_eV_per_atom_of_its_element": {"La 5d": 0.67, "La 4f": 0.15, "Ni 3d": 0.49, "Ru 4d": 0.69, "Ga 4s": 0.036, "Ga 4p": 0.25}}, "ground_state": {"method": "r²SCAN", "program": "our DFT code", "energy_above_hull_meV_per_atom": 67, "magnetic_order": "none"}, "notes_on_the_results": {"notes": ["Within 1.5 eV of the Fermi level the density of states, per eV and atom and averaged over about 0.1 eV, is highest (1.94) at the lower end of that range. Within 1.5 eV of the Fermi level it is lowest (0.27) at +0.55 eV."]}, "run_times": {"this_property": ["Our DFT code, r²SCAN single point with density of states (8 atoms, 10×10×10 k-mesh, 19×19×19 k-mesh for the density of states): 37 s on 16 vCPUs (AMD EPYC)."]}}